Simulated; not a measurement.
{"formula": "AgRu(SO4)2", "space_group": "C2/m", "property": "electric field gradients and quadrupole couplings", "method": {"name": "r²SCAN", "program": "dft", "known_error": "In our tests on 74 crystals, none a known magnet or with a U, 83 quadrupole couplings lay typically 10% from the measured ones, but small ones can be far off, and in four salts with nearly degenerate d orbitals Fe's Mössbauer splittings were mostly 1.6 to 3 times too large."}, "notes": ["The gradients are for atoms at rest. Vzz is the tensor's principal value of largest size. A coupling is the size of eQVzz/h, for the isotope's tabulated quadrupole moment Q (Stone, IAEA, INDC(NDS)-0833, 2021). A site's number counts its element's sites in the structure's order.", "The gradients are those of the magnetic state, whose order, uneven filling of the orbitals or slight distortion can give a site a gradient or an asymmetry that the structure's symmetry forbids. Where it makes a site's atoms differ, the largest is given. An NQR line leaves out the hyperfine field of that order, which would split it.", "The remaining notes are on the crystal's structure and ground state.", "r²SCAN can choose the wrong magnetic order, or give one to a crystal that really has none."], "caution": "Some of these results are doubtful; see the notes after them.", "values": {"sites": {"Ag": {"Vzz_1e21_V_per_m2": -5.11, "asymmetry": 0.6}, "Ru": {"Vzz_1e21_V_per_m2": -15.5, "asymmetry": 0.89, "isotope": "101Ru", "quadrupole_coupling_size_MHz": 172, "highest_NQR_line_MHz": 46.4}, "S": {"Vzz_1e21_V_per_m2": -2.7, "asymmetry": 0.09, "isotope": "33S", "quadrupole_coupling_size_MHz": 4.53, "highest_NQR_line_MHz": 2.27}, "O1": {"Vzz_1e21_V_per_m2": 15.1, "asymmetry": 0.38, "Vzz_axis": "towards a neighbouring S", "isotope": "17O", "quadrupole_coupling_size_MHz": 9.32, "highest_NQR_line_MHz": 2.72}, "O2": {"Vzz_1e21_V_per_m2": 12.9, "asymmetry": 0.18, "Vzz_axis": "towards a neighbouring S", "isotope": "17O", "quadrupole_coupling_size_MHz": 8.01, "highest_NQR_line_MHz": 2.39}, "O3": {"Vzz_1e21_V_per_m2": 14.4, "asymmetry": 0.37, "Vzz_axis": "towards a neighbouring S", "isotope": "17O", "quadrupole_coupling_size_MHz": 8.92, "highest_NQR_line_MHz": 2.61}}}, "structure": {"cell": {"a": 8.05, "b": 5.175, "c": 7.312, "beta": 89.38}, "sites": [["Ag", "2a", 0, 0, 0], ["Ru", "2c", 0, 0, 0.5], ["S", "4i", 0.3619, 0, 0.2859], ["O", "4i", 0.252, 0, 0.4476], ["O", "4i", 0.2829, 0, 0.1099], ["O", "8j", 0.0248, 0.2666, 0.7026]], "relaxed_in": "r²SCAN", "starting_structure": "a calculated one, made by putting other elements into a structure from the Materials Project or the Crystallography Open Database and relaxing it with the learned potential PET-OMat"}, "ground_state": {"method": "r²SCAN", "program": "dft", "energy_above_hull_meV_per_atom": 0, "magnetic_order": "antiferromagnetic"}, "notes_on_the_results": {"notes": ["By Löwdin's projections, O1's p orbital along the axis of Vzz holds 1.43 electrons, and the two across it 1.78 each on average; O2's p orbital along the axis of Vzz holds 1.45 electrons, and the two across it 1.76 each on average; O3's p orbital along the axis of Vzz holds 1.42 electrons, and the two across it 1.77 each on average. These counts move charge from anions to cations, so they compare only between sites with like neighbours, and to about 0.03 electron. In our tests such counts followed large changes of a gradient, but not always those of about 10%.", "Where the asymmetry is near 1, Vzz's sign and axis say little.", "The remaining notes are on the crystal's structure and ground state.", "Without a U, the gap in r²SCAN of a compound with moments on an open d shell can be several times too narrow.", "The ground state leaves out spin–orbit coupling, which is strong on Ru, and can change or remove the moments, and with them the order and any gap."]}, "run_times": {"this_property": ["r²SCAN single point with electric field gradients (24 atoms, 144 k-points, spin-polarised): 38 s on 16 vCPUs (AMD EPYC).", "r²SCAN single point (24 atoms, 144 k-points, spin-polarised): 60 s on 16 vCPUs (AMD EPYC).", "Together these used 26 vCPU-minutes."]}}